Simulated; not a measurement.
{"material": "RuSi", "structure_type": "CsCl type", "space_group": "Pm-3m (221)", "method": "Plane-wave PAW DFT, on a perfect, fully ordered crystal. r²SCAN, PBEsol and RPBE each relaxed it at 0 K within its space group, and searched its primitive cell for a lower electronic or magnetic state. Each keeps its own lattice. The main method is r²SCAN, whose lattice and moments any further method takes, with no such search. Spin–orbit coupling is left out unless it's named. The linearised Boltzmann equation was solved with harmonic phonons and their couplings from density-functional perturbation theory. It leaves out thermal expansion, anharmonicity, defects, and scattering by other electrons or by spins. A mean resistivity is that of the mean conductivity. A mean free path is the Fermi surface's ρλ over the resistivity, unless it's weighted by the current.", "lab_check": "This method missed its lab check. At room temperature the main method differed from the measured phonon-limited resistivities of 10 compounds by a factor of 1.6 on average (7 too low). Studies of one compound can differ by 70%. It differed from 16 less certain values, most of which include defects' resistance, by a factor of 1.9 on average (15 too low).", "conventional_cell_by_method": {"r²SCAN": {"a_A": 2.9137}, "PBEsol": {"a_A": 2.9101}, "RPBE": {"a_A": 2.9496}}, "primitive_cell_in_r²SCAN": {"vectors_A": [[2.9137, 0.0, 0.0], [0.0, 2.9137, 0.0], [0.0, 0.0, 2.9137]], "fractional_sites": [["Si", 0.5, 0.5, 0.5], ["Ru", 0.0, 0.0, 0.0]]}, "by_method": {"r²SCAN": {"resistivity_uohm_cm": {"295 K": 4.27, "373 K": 5.63, "673 K": 10.7}, "at_295_K": {"mean_free_path_nm": 41.2, "current_weighted_mean_free_path_nm": 46.1}, "on_the_0_K_Fermi_surface": {"electron_phonon_coupling": 0.147, "transport_coupling": 0.145, "log_mean_phonon_meV": 19.6, "squared_plasma_energy_eV2": 33.1}}, "PBEsol": {"resistivity_uohm_cm": {"295 K": 4.14, "373 K": 5.44, "673 K": 10.3}, "at_295_K": {"mean_free_path_nm": 40.3, "current_weighted_mean_free_path_nm": 45.1}, "on_the_0_K_Fermi_surface": {"electron_phonon_coupling": 0.136, "transport_coupling": 0.135, "log_mean_phonon_meV": 19.8, "squared_plasma_energy_eV2": 32.8}}, "RPBE": {"resistivity_uohm_cm": {"295 K": 4.77, "373 K": 6.27, "673 K": 11.9}, "at_295_K": {"mean_free_path_nm": 35.4, "current_weighted_mean_free_path_nm": 39.3}, "on_the_0_K_Fermi_surface": {"electron_phonon_coupling": 0.157, "transport_coupling": 0.157, "log_mean_phonon_meV": 18.3, "squared_plasma_energy_eV2": 32.0}}, "r²SCAN with spin–orbit coupling": {"resistivity_uohm_cm": {"295 K": 4.55, "373 K": 5.99, "673 K": 11.3}, "at_295_K": {"mean_free_path_nm": 39.9, "current_weighted_mean_free_path_nm": 45.0}, "on_the_0_K_Fermi_surface": {"electron_phonon_coupling": 0.149, "transport_coupling": 0.148, "log_mean_phonon_meV": 19.6, "squared_plasma_energy_eV2": 31.0}}}, "mean_resistivity_at_295_K": {"range_across_methods_as_percent_of_their_mean": 14.0, "over_copper's_in_the_same_functional": {"r²SCAN": 2.58, "PBEsol": 2.55, "RPBE": 2.56, "r²SCAN with spin–orbit coupling": 2.74}}, "convergence_in_r²SCAN_at_295_K": {"meshes": {"electrons": [20, 20, 20], "phonons": [5, 5, 5], "scattering": [20, 20, 20]}, "compared_with": {"electrons": [28, 28, 28], "phonons": [7, 7, 7], "scattering": [28, 28, 28]}, "largest_change_of_the_resistivity_along_an_axis_percent": 0.2}, "run_times": ["r²SCAN relaxation of the crystal, with a search for lower electronic states, in the DFT code (2 atoms): 16 s on 16 vCPUs (AMD EPYC).", "PBEsol relaxation of the crystal, with a search for lower electronic states, in the DFT code (2 atoms): 14 s on 32 vCPUs (Intel Xeon).", "RPBE relaxation of the crystal, with a search for lower electronic states, in the DFT code (2 atoms): 17 s on 32 vCPUs (AMD EPYC).", "r²SCAN phonons and phonon-limited resistivity, in the DFT code, 3 runs (2 atoms): 140 to 285 s each on 32 vCPUs (AMD EPYC).", "PBEsol phonons and phonon-limited resistivity, in the DFT code, 2 runs (2 atoms): 118 to 145 s each on 32 vCPUs (AMD EPYC).", "RPBE phonons and phonon-limited resistivity, in the DFT code, 2 runs (2 atoms): 118 to 168 s each on 32 vCPUs (AMD EPYC, Intel Xeon).", "r²SCAN with spin–orbit coupling phonons and phonon-limited resistivity, in the DFT code, 2 runs (2 atoms): 354 to 698 s each on 32 vCPUs (AMD EPYC)."]}